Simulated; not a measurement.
{"formula": "BaAl2Sb2O7", "space_group": "R32", "property": "surface energy and band edges", "of": {"face": "(0 0 0 1)", "termination": "half a plane of Ba, with 3 O at 1.66 Å beneath it as cut"}, "method": {"name": "r²SCAN on a slab, with HSE06 for the band edges that are marked so", "program": "dft", "known_error": "In our tests on ten faces, ionisation energies were on average 0.4 eV off in HSE06 and 0.8 in r²SCAN, and up to 1.1 and 1.7 too low (MgO), and seven faces' affinities 0.3 and 0.4 eV off on average, and up to 0.9 and 1.2; the surface energy is untested."}, "notes": ["The band edges are the crystal's own, and leave out the face's states in the gap.", "The cut leaves half of one plane on each side, and a face that ends in a whole plane can have very different values.", "The cut breaks 11.6 Ba–O (2.79 Å) bonds per nm², for the two new faces together.", "The slab is bare and stoichiometric. A learned potential (PET-OMat) chose its cut and starting positions, from which r²SCAN relaxed it, with its middle held. A reconstruction may have been missed.", "The values leave out spin–orbit coupling.", "The remaining notes are on the crystal's structure and ground state.", "The gap in r²SCAN is typically 20 to 30% too narrow, by our tests."], "structure": {"cell": {"a": 5.461, "c": 24.014}, "sites": [["Ba", "3a", 0, 0, 0], ["Al", "6c", 0, 0, 0.4286], ["Sb", "6c", 0, 0, 0.2205], ["O", "3b", 0, 0, 0.5], ["O", "18f", -0.0001, 0.5899, 0.0691]], "relaxed_in": "r²SCAN", "starting_structure": "a calculated one from the Materials Project", "slab": {"atoms": 72, "thickness_A": 24.0, "surface_cell": {"a": 5.46, "b": 9.46, "gamma": 90.0}}}, "values": {"surface_energy_J_per_m2": 0.65, "ionisation_energy_eV": 4.93, "electron_affinity_eV": 1.15, "ionisation_energy_hse06_eV": 5.41, "electron_affinity_hse06_eV": 0.97, "gap_at_face_eV": 3.67, "filled_surface_states_above_valence_top_eV": 0.11, "tensile_surface_stress_averaged_over_directions_N_per_m": -2.4, "outer_atoms_move_out_from_slab_middle_A": {"Ba": -0.7}}, "ground_state": {"method": "r²SCAN", "program": "dft", "energy_above_hull_meV_per_atom": 2, "magnetic_order": "none"}, "run_times": {"this_property": ["The learned potential PET-OMat, first guess at the structure, which DFT may not use (12 atoms): 8 s on 4 vCPUs (AMD EPYC).", "The learned potential PET-OMat, screening and relaxations of candidate slabs, 3 runs (at most 128 atoms): from 2.5 min (1 face) to 14 min (13 faces) on 16 vCPUs, summing to 20 min.", "r²SCAN relaxation in a fixed cell (48 atoms, 6 k-points, cell with vacuum, 6 steps): 2.2 min on 4 vCPUs (Intel Xeon 6975P-C).", "r²SCAN relaxation in a fixed cell, 4 runs (cell with vacuum): from 30 s (36 atoms, 6 k-points, 7 steps) to 48 s (72 atoms, 6 k-points, 6 steps) on 16 vCPUs (AMD EPYC), summing to 2.8 min.", "r²SCAN single point, 5 runs: from 20 s (36 atoms, 6 k-points, cell with vacuum) to 66 s (48 atoms, 12 k-points, cell with vacuum) on 4 vCPUs, summing to 2.9 min.", "r²SCAN single point, 8 runs: from 19 s (48 atoms, 6 k-points, cell with vacuum) to 3.6 min (60 atoms, 70 k-points, cell with vacuum) on 16 vCPUs (AMD EPYC), summing to 8.7 min.", "r²SCAN single point with band energies, 2 runs (12 k-points, cell with vacuum): 85 s (60 atoms, bands at 22 k-points) and 96 s (72 atoms, bands at 18 k-points) on 16 vCPUs (AMD EPYC).", "r²SCAN single point with band energies, 2 runs (12 atoms, bands at 1 k-point): 6 s (32 k-points) and 7 s (36 k-points) on 4 vCPUs (AMD EPYC).", "HSE06 single point with band energies (12 atoms, 36 k-points, bands at 2 k-points): 21 s on 16 vCPUs (AMD EPYC).", "HSE06 single point, 2 runs (6 k-points, cell with vacuum): 12 min (36 atoms) and 16 min (48 atoms) on 16 vCPUs (AMD EPYC).", "Together these used 17 vCPU-hours.", "These runs were for 4 cuts of its faces together."]}}